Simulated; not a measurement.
{"formula": "BaLa2IrO6(O2)", "space_group": "P2/m", "property": "magnetocrystalline anisotropy and orbital moments", "method": {"name": "r²SCAN with spin–orbit coupling, in the projected form, by second variation", "program": "dft", "known_error": "Our tests hardly cover such a crystal, and so don't give its error. r²SCAN has no unique form for spins that can tilt. On 60 random magnets with small cells, in the DFT code but with older PAW data and coarser k-meshes, the spin–orbit part in its multicollinear form, which we trust less, differed from the projected form's by a median of 21%, and had the other sign for 6. In the projected form, second variation came within 10% of self-consistent runs for 56 of the 58 of those that had both."}, "notes": ["With so heavy an element, second variation can be a third off a self-consistent result.", "With 4d and 5d ions we have set three insulators against measurements, whose sizes are uncertain by a factor of two or three. For SrRu₂O₆ and NaOsO₃ r²SCAN gave the measured easy axis, but a smaller size, by up to about five times, or fifteen with canting left out. For (NH₄)₂ReF₆, with rubidium standing in for its ammonium, it gave about twice the size that a powder's susceptibility suggests, and the other sign.", "The anisotropy is for 0 K, and includes the dipolar energy. We haven't tested the orbital moments against measurements.", "An element's sites are numbered as they come in the structure.", "The remaining notes are on the crystal's structure and ground state.", "With spin–orbit coupling a gap in r²SCAN is usually too narrow, so it needn't be nearer the real one than the gap without.", "The magnetic orders were compared without spin–orbit coupling, which is strong on Ir, and can change which is lowest.", "r²SCAN can choose the wrong magnetic order, or give one to a crystal that really has none."], "caution": "The crystal's structure or ground state is in some doubt; see the notes after the results.", "values": {"anisotropy_constant_MJ_per_m3": 3.47, "anisotropy_energy_meV_per_magnetic_atom": 3.6, "easy_axis": "[1 0 −0.07]", "hard_axis": "[203]", "direction_is_clear_of_the_known_error": null, "orbital_moments_μB": {"spins along [1 0 −0.07]": {"Ir": -0.032, "O1": 0.007, "O3": 0.012}, "spins along b": {"Ir": -0.002, "O1": 0.029, "O3": 0.005}}}, "structure": {"cell": {"a": 4.39, "b": 5.42, "c": 7.226, "beta": 107.24}, "sites": [["Ba", "1a", 0, 0, 0], ["La", "2n", 0.3352, 0.5, 0.7004], ["Ir", "1g", 0.5, 0, 0.5], ["O", "2m", 0.3911, 0, 0.742], ["O", "2n", 0.167, 0.5, 0.001], ["O", "4o", 0.2081, 0.2632, 0.3864]], "relaxed_in": "r²SCAN", "starting_structure": "a calculated one from the Alexandria database"}, "ground_state": {"method": "r²SCAN", "program": "dft", "energy_above_hull_meV_per_atom": 44, "magnetic_order": "antiferromagnetic"}, "notes_on_the_results": {"notes": ["In the calculated order, spins are opposed in all of the Ir–Ir pairs at 4.39 Å and in all at 5.42 Å. The real crystal's pattern can be another.", "These values may be far off, even in sign, since it is an insulator whose Ir has a d orbital of the minority spin that is 54% full.", "Spin–orbit coupling is added to the collinear state by second variation. In r²SCAN the spin moments within atomic spheres are Ir ±1.07, O1 ±0.20, O3 ±0.15 μB. Without spin–orbit coupling, and on a rough k-mesh, the gap is about 1.0 eV.", "The easiest direction comes out as [1 0 −0.07]. Spins along b cost 3.56 meV per magnetic atom more, and along [203], the hardest, 8.19. The barrier between the first two is K = 3.47 MJ/m³, to within about 0.07 from the k-points and their smearing.", "In meV per magnetic atom, the energy along b less that along [1 0 −0.07] is made of +3.57 from spin–orbit coupling in second variation and −0.01 from the dipolar fields between the atoms (without a sample's shape). Half the change in each element's spin–orbit energy is Ba +0.03, La +0.10, Ir +3.10, O −0.14. That splits what two elements cause together equally between them, and would add up to the first part if second order were exact.", "Orbital moments are means over a site's atoms, projected on orthogonalised (Löwdin) atomic orbitals, in second variation, and positive where parallel to the atom's spin.", "The dipolar part is summed over the spin density of the run without spin–orbit coupling. It leaves out each atom's field on itself, taking an atom to be all the points that lie nearest to it. With touching spheres as the atoms, it would be +0.00 meV per magnetic atom, in place of −0.01.", "In its projected form, r²SCAN sees the spin density only along the direction that is being tested, so a tilt of the spins away from that direction has no exchange field.", "The finest k-mesh has 360 points, with a smearing of 0.05 eV. The directions are compared by their free energies at that smearing. The PAW data and the cutoff, of 627 eV, are the defaults of the DFT code.", "The remaining notes are on the crystal's structure and ground state.", "Without a U, the gap in r²SCAN of a compound with moments on an open d shell can be several times too narrow."]}, "run_times": {"this_property": ["r²SCAN single point (24 atoms, 45 k-points, spin-polarised): 34 s on 4 vCPUs (Intel Xeon).", "NumPy and SciPy, dipolar sum over the spin density: 14 s on 4 vCPUs (Intel Xeon).", "r²SCAN single point with force-theorem magnetic anisotropy, continued from the converged state (24 atoms, 45 k-points, 360-point k-mesh for the non-self-consistent bands, spin-polarised): 7.2 min on 4 vCPUs (Intel Xeon).", "Together these used 32 vCPU-minutes."]}}